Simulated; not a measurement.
{"layers_of": "CH2CHCH2", "formula": "C3H5", "series": "Only the coverage changes.", "face": "IrAl(110)", "about": "Part of a network of reactions for the thermal atomic layer deposition of IrAl on itself. The slab was cut from the crystal at rev-vdW-DF2's lattice (a = 3.006 Å), and is 6.5 Å thick, with its lowest 50% of atoms held and Al and Ir outermost. In rev-vdW-DF2 it had the lowest surface energy, by only 1 to 3%, of 8 endings of 5 low-index faces that aren't polar, each in its smallest cell, at chemical potentials midway between those of the film's equilibria with its two neighbouring solids. In rev-vdW-DF2's tests of this slab with Cl, CO and an adatom, a finer k-mesh than the energies' moved an energy of adsorption by up to 0.04 eV (2.2%), a wider cell (where the site was the same) by 0.02 eV (1.0%), and more held layers by 0.08 eV (4.1%), where the percentages are of those energies' mean size.", "method": "Plane-wave PAW DFT in our DFT code. rev-vdW-DF2 made the structures and vibrations, from starts that learned potentials proposed, and r²SCAN+rVV10, optB88-vdW and RPBE are single points on those structures. optB88-vdW is close kin to rev-vdW-DF2, so their agreement shows little. RPBE has no dispersion, so it binds large fragments too weakly, to the slab and to each other. A star marks what is adsorbed. Energies are electronic, with no zero-point energy unless they say so. PET-MAD ran with D3 dispersion. The slab is Al32Ir32, with its lowest 32 atoms held, in a cell of 1.02 nm² by 25 Å, with a dipole correction. Its k-mesh is 2×2 shifted for structures and 3×3 for energies, which are extrapolated from a Gaussian smearing of 0.2 eV. Each energy had a search for lower electronic states. rev-vdW-DF2's also tested for a magnet, and the other methods have spin only where it found one. Each layer is the lowest that was found with every copy whole and touching the slab, and with no atom of the slab over about 1.8 Å from its site. It has to repeat with the cell, so an order that doesn't fit is missed. Copies may not come within bonding distance, of about 1.25 single bonds, except by metal, Si or B atoms, or as bare P. Nothing here tests a layer against breaking up, or against a compound of the film.", "known_errors": ["Against 9 binding energies of H, O and small molecules on Ru, Rh and Ir, derived from measurements, the mean absolute error was 0.33 eV (29% of the mean size) in rev-vdW-DF2, 0.49 (43%) in r²SCAN+rVV10, 0.33 (29%) in optB88-vdW and 0.29 (25%) in RPBE. In rev-vdW-DF2, all of them were too strong. RPBE's error is mostly that of NH₃ and two alkanes, which it binds too weakly or not at all. In rev-vdW-DF2, 7 differences between them of over 0.2 eV (0.61 on average) were 25% off, and 100% had the right sign. So rev-vdW-DF2 missed our pass mark (0.2 eV and 25%, with differences under 50% off and 85% right in sign). Trends between faces are barely tested. No measured case had a halogen, a precursor or a large ligand, or was on Mo or a compound.", "Against the 7 densest layers seen in vacuum on Ru and Rh, the mean absolute error was 0.10 of a layer (17% of the mean size) in rev-vdW-DF2, 0.14 (23%) in r²SCAN+rVV10, 0.10 (17%) in optB88-vdW and 0.08 (14%) in RPBE. Ours end where one more molecule binds by under 30 kT, partly at assumed temperatures, and Cl's and Br's were 56% and 31% too dense in rev-vdW-DF2, though slow sticking may limit the measured ones. Against 2 measured falls of binding with coverage on Ru, the mean absolute error was 0.18 eV (41% of the mean size) in rev-vdW-DF2, 0.15 (34%) in r²SCAN+rVV10, 0.18 (40%) in optB88-vdW and 0.07 (16%) in RPBE. So rev-vdW-DF2 met our pass mark (20% in the layers, and 0.2 eV and 50% in the falls). No measured case was of a large ligand, or on Mo or a compound.", "For 42 random fragments and faces, a search twice as long from another seed differed by 0.010 eV a copy on average over 216 counts (4% of their mean change with coverage), and 0.24 at worst, where no atom of the slab had moved by over 0.8 Å. Where one had, it was 0.037 eV a copy on average over 69 counts (11% of their mean change with coverage), and 0.23 at worst.", "In 54 random cases with no spin in the narrower cells, VASP's r²SCAN+rVV10 gave the changes in a copy's mean energy with coverage within 0.011 eV of this program's on average (2.4% of their mean size), and 0.05 eV at worst."], "search": "At each count the learned potential PET-MAD began 64 to 96 relaxations, of ordered and random arrangements and of changes to the lowest. Another learned potential also ranked the lowest, with short anneals. DFT relaxed up to 4 of each count, and a lower one may exist.", "reaction": "3 CH4(g) → CH2CHCH2* + 3.5 H2(g)", "how_to_read": "A further copy's energy is the mean for those added since the row before. Structures have z from the clean slab's highest atom, and leave out H. Distances between copies leave out H.", "clean_face_in_rev-vdW-DF2": {"sides_Å": [[10.41, 0.0], [-3.47, 9.82]], "repeats_of_its_smallest_cell": 8, "work_function_eV": 5.22, "highest_atoms_Å": "Al 6.94 6.14 -2.25; Al 1.74 6.14 -2.25; Al 5.21 3.68 -2.25; Al 8.68 1.23 -2.25; Al 0.00 3.68 -2.25; Al 3.47 1.23 -2.25; Al 3.47 8.59 -2.25; Al -1.74 8.59 -2.25; Ir 4.34 6.14 -2.33; Ir -0.87 6.14 -2.33; Ir 2.60 3.68 -2.33; Ir 6.08 1.23 -2.33; Ir 7.81 3.68 -2.33; Ir 0.87 1.23 -2.33; Ir 0.87 8.59 -2.33; Ir 6.08 8.59 -2.33; Al 5.21 7.36 0.00; Al 0.00 7.36 0.00; Al 3.47 4.91 0.00; Al 6.94 2.45 0.00; Al -1.73 4.91 0.00; Al 1.74 2.45 0.00; Al 5.21 0.00 0.00; Al 0.00 0.00 0.00; Ir 6.08 4.91 -0.25; Ir 0.87 4.91 -0.25; Ir 4.34 2.45 -0.24; Ir 7.81 0.00 -0.24; Ir -0.87 2.45 -0.24; Ir 2.60 0.00 -0.24; Ir 2.60 7.36 -0.25; Ir -2.60 7.36 -0.25"}, "layers": [{"copies": 1, "per_nm²": 1.0, "each_further_copy_eV": {"rev-vdW-DF2": 1.93, "r²SCAN+rVV10": 2.1, "optB88-vdW": 2.01, "RPBE": 3.01, "range": "1.08 eV, 48% of their mean size (0.17 eV without RPBE)", "signs": "agree"}, "in_rev-vdW-DF2": {"copies_by_their_bonds": {"C to 1 Ir (×3)": 1}, "bonds_to_the_slab_Å": {"C–Ir": "2.18 to 2.32"}, "mean_bader_charge_e": -0.23, "work_function_eV": 4.66, "largest_move_of_a_slab_atom_Å": 0.2, "structure_Å": "C 9.14 9.41 2.00; C 8.00 8.46 2.00; C 8.16 7.04 2.11"}}, {"copies": 2, "per_nm²": 2.0, "each_further_copy_eV": {"rev-vdW-DF2": 1.86, "r²SCAN+rVV10": 2.0, "optB88-vdW": 1.94, "RPBE": 3.04, "range": "1.18 eV, 53% of their mean size (0.14 eV without RPBE)", "signs": "agree"}, "mean_of_all_copies_eV": {"rev-vdW-DF2": 1.89, "r²SCAN+rVV10": 2.05, "optB88-vdW": 1.97, "RPBE": 3.02}, "in_rev-vdW-DF2": {"copies_by_their_bonds": {"C to 1 Ir (×3)": 2}, "bonds_to_the_slab_Å": {"C–Ir": "2.17 to 2.31"}, "to_the_nearest_other_copy_Å": "3.64", "mean_bader_charge_e": -0.28, "work_function_eV": 4.32, "largest_move_of_a_slab_atom_Å": 0.22, "structure_Å": "C 2.18 7.66 2.11; C 2.43 6.26 2.01; C 1.33 5.26 1.99; C 8.31 0.33 1.99; C 9.38 1.37 2.01; C 9.09 2.76 2.10"}}, {"copies": 3, "per_nm²": 2.9, "each_further_copy_eV": {"rev-vdW-DF2": 2.13, "r²SCAN+rVV10": 2.3, "optB88-vdW": 2.19, "RPBE": 3.35, "range": "1.22 eV, 49% of their mean size (0.17 eV without RPBE)", "signs": "agree"}, "mean_of_all_copies_eV": {"rev-vdW-DF2": 1.97, "r²SCAN+rVV10": 2.14, "optB88-vdW": 2.05, "RPBE": 3.13}, "in_rev-vdW-DF2": {"copies_by_their_bonds": {"C to 1 Ir (×3)": 3}, "bonds_to_the_slab_Å": {"C–Ir": "2.17 to 2.29"}, "to_the_nearest_other_copy_Å": "3.56 to 3.99", "mean_bader_charge_e": -0.32, "work_function_eV": 3.97, "largest_move_of_a_slab_atom_Å": 0.22, "structure_Å": "C 9.19 2.80 2.09; C 9.35 1.38 1.99; C 8.19 0.45 1.97; C 8.22 7.04 2.10; C 6.81 6.87 1.98; C 6.17 5.53 1.97; C 3.95 2.74 2.10; C 4.18 1.34 1.99; C 3.07 0.35 1.98"}}, {"copies": 4, "per_nm²": 3.9, "each_further_copy_eV": {"rev-vdW-DF2": 2.12, "r²SCAN+rVV10": 2.26, "optB88-vdW": 2.18, "RPBE": 3.49, "range": "1.37 eV, 55% of their mean size (0.14 eV without RPBE)", "signs": "agree"}, "mean_of_all_copies_eV": {"rev-vdW-DF2": 2.01, "r²SCAN+rVV10": 2.17, "optB88-vdW": 2.08, "RPBE": 3.22}, "in_rev-vdW-DF2": {"copies_by_their_bonds": {"C to 1 Ir (×3)": 4}, "bonds_to_the_slab_Å": {"C–Ir": "2.17 to 2.27"}, "to_the_nearest_other_copy_Å": "3.68", "mean_bader_charge_e": -0.35, "work_function_eV": 3.68, "largest_move_of_a_slab_atom_Å": 0.22, "structure_Å": "C -2.44 7.96 1.96; C -1.80 9.31 1.99; C -0.38 9.45 2.06; C 0.37 5.24 2.06; C 0.70 3.85 1.99; C -0.38 2.81 1.97; C 6.54 4.56 2.07; C 5.12 4.39 1.99; C 4.51 3.03 1.97; C 3.85 10.14 2.07; C 4.16 8.75 1.99; C 3.09 7.72 1.97"}}, {"copies": 5, "per_nm²": 4.9, "each_further_copy_eV": {"rev-vdW-DF2": 4.14, "r²SCAN+rVV10": 4.49, "optB88-vdW": 3.94, "RPBE": 5.3, "range": "1.36 eV, 30% of their mean size (0.55 eV without RPBE)", "signs": "agree"}, "mean_of_all_copies_eV": {"rev-vdW-DF2": 2.43, "r²SCAN+rVV10": 2.63, "optB88-vdW": 2.45, "RPBE": 3.64}, "in_rev-vdW-DF2": {"copies_by_their_bonds": {"C to 1 Ir (×3)": 3, "C to 1 Ir": 2}, "bonds_to_the_slab_Å": {"C–Ir": "2.17 to 2.37"}, "to_the_nearest_other_copy_Å": "3.27 to 3.40", "mean_bader_charge_e": -0.31, "work_function_eV": 4.05, "largest_move_of_a_slab_atom_Å": 0.22, "structure_Å": "C 2.48 0.45 2.07; C 3.69 0.10 2.86; C 3.73 -0.67 3.97; C 8.11 7.16 2.10; C 6.88 7.41 2.90; C 6.74 8.28 3.91; C 8.09 0.45 1.97; C 9.37 1.18 1.95; C 9.53 2.58 2.14; C 2.75 7.29 2.13; C 1.42 6.82 1.92; C 1.00 5.41 1.96; C 4.17 3.25 1.83; C 5.09 4.42 1.91; C 6.50 4.18 1.93"}}, {"copies": 8, "per_nm²": 7.8, "each_further_copy_eV": {"rev-vdW-DF2": 4.93, "r²SCAN+rVV10": 5.35, "optB88-vdW": 4.73, "RPBE": 6.27, "range": "1.54 eV, 29% of their mean size (0.62 eV without RPBE)", "signs": "agree"}, "mean_of_all_copies_eV": {"rev-vdW-DF2": 3.37, "r²SCAN+rVV10": 3.65, "optB88-vdW": 3.31, "RPBE": 4.62}, "in_rev-vdW-DF2": {"copies_by_their_bonds": {"C to 1 Ir": 8}, "bonds_to_the_slab_Å": {"C–Ir": "2.18 to 2.22"}, "to_the_nearest_other_copy_Å": "3.12 to 3.15", "mean_bader_charge_e": -0.26, "work_function_eV": 4.35, "largest_move_of_a_slab_atom_Å": 0.15, "structure_Å": "C -0.65 2.37 2.06; C 0.37 1.67 2.86; C 0.22 1.15 4.08; C -3.38 8.05 1.80; C -2.69 7.52 3.02; C -3.27 7.42 4.22; C 3.57 10.51 1.80; C 4.25 9.98 3.01; C 3.67 9.88 4.22; C 6.29 4.82 2.06; C 7.31 4.13 2.86; C 7.16 3.60 4.08; C 2.82 7.28 2.06; C 3.84 6.58 2.86; C 3.69 6.06 4.08; C 3.57 3.15 1.80; C 4.25 2.62 3.02; C 3.67 2.52 4.22; C 0.09 5.60 1.80; C 0.78 5.07 3.02; C 0.20 4.97 4.22; C -0.65 9.73 2.06; C 0.37 9.04 2.86; C 0.22 8.52 4.08"}}], "denser_layers": "With 9 copies PET-MAD's relaxations left no such layer: two copies came within bonding distance (30 starts); a copy rose out of contact with the slab (2 starts). DFT didn't try that count. So the last row is where the search ended, and a real layer may saturate before or after it.", "whether_the_methods_agree_on_further_copies": {"margin_eV": 0.05, "on_each_member's_sign": {"agree": 6, "disagree": 0}, "on_each_pair's_order": {"agree": 13, "disagree": 0, "too_close_to_tell": 2}}, "run_times": ["a search for a fragment's layers with the learned potential PET-MAD (144 atoms): 3,051 s on 16 vCPUs (AMD EPYC).", "anneals by molecular dynamics, and relaxations with a learned potential, and not DFT, 6 runs (72 to 128 atoms): 95 to 148 s each on one shared H100.", "relaxations with a learned potential, and not DFT, 6 runs (72 to 128 atoms): 1 to 3 s each on one shared H100.", "rev-vdW-DF2 relaxation of a slab in our DFT code, 24 runs (64 to 128 atoms): 18 to 183 s each on 16 vCPUs (AMD EPYC, Intel Xeon).", "rev-vdW-DF2 single point on a slab in our DFT code, with a search for lower electronic states, 8 runs (64 to 128 atoms): 13 to 400 s each on 16 vCPUs (AMD EPYC, Intel Xeon).", "r²SCAN+rVV10 single point on a slab in our DFT code, with a search for lower electronic states, 7 runs (64 to 128 atoms): 79 to 162 s each on 16 vCPUs (AMD EPYC).", "optB88-vdW single point on a slab in our DFT code, with a search for lower electronic states, 7 runs (64 to 128 atoms): 30 to 69 s each on 16 vCPUs (AMD EPYC, Intel Xeon).", "RPBE single point on a slab in our DFT code, with a search for lower electronic states, 7 runs (64 to 128 atoms): 19 to 50 s each on 16 vCPUs (AMD EPYC)."]}